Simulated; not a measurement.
{"formula": "Ca3MgSi2O8", "space_group": "P2_1/c", "property": "Bader charges", "method": {"name": "r²SCAN, with Bader's analysis of the density", "program": "our DFT code", "known_error": "In our tests on over 100 crystals, our DFT code's and VASP's mean charges of an element differed by 0.01 e in the median, and by about 0.3 e at most, in perchlorates, where our DFT code's match a calculation with all the electrons."}, "notes": ["A Bader charge is not an oxidation state: in a salt it's usually smaller, and in an alloy it also counts how the atoms share the space.", "Our own script averages the atoms' charges, and gives any maximum of the density on a bond between two like atoms of a non-metal or metalloid to those atoms.", "The remaining notes are on the crystal's structure and ground state.", "The gap in r²SCAN is typically 20 to 30% too narrow, by our tests."], "structure": {"cell": {"a": 9.345, "b": 5.294, "c": 13.258, "beta": 92.33}, "sites": [["Ca", "4e", 0.0738, 0.2286, 0.4204], ["Ca", "4e", 0.2195, 0.6766, 0.2577], ["Ca", "4e", 0.424, 0.2391, 0.0979], ["Mg", "4e", 0.2539, 0.7416, 0.5048], ["Si", "4e", 0.0938, 0.2263, 0.1418], ["Si", "4e", 0.3973, 0.2281, 0.3679], ["O", "4e", 0.0588, 0.7025, 0.4235], ["O", "4e", 0.067, 0.1902, 0.7559], ["O", "4e", 0.1747, 0.0415, 0.5842], ["O", "4e", 0.1866, 0.5286, 0.6278], ["O", "4e", 0.3022, 0.086, 0.938], ["O", "4e", 0.3232, 0.5519, 0.8747], ["O", "4e", 0.402, 0.1373, 0.7592], ["O", "4e", 0.447, 0.7121, 0.0725]], "relaxed_in": "r²SCAN", "starting_structure": "a measured one from the Crystallography Open Database"}, "values": {"mean_charges_e": {"Ca": 1.62, "Mg": 1.77, "Si": 3.3, "O": -1.65}, "mean_basin_volumes_Å3": {"Ca": 11.9, "Mg": 4.5, "Si": 2.7, "O": 14.8}}, "ground_state": {"method": "r²SCAN", "program": "our DFT code", "energy_above_hull_meV_per_atom": 17, "magnetic_order": "none"}, "run_times": {"this_property": ["Our DFT code, r²SCAN single point with Bader charges (56 atoms, 60 k-points): 35 s on 16 vCPUs (AMD EPYC)."]}}